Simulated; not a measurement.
{"formula": "MoCr4Ru", "space_group": "F-43m", "property": "optical response and colour of a metal", "method": {"name": "r²SCAN", "program": "dft", "known_error": "In our tests on 21 metals, its reflectance near 633 nm missed the measured one by 4 percentage points in the median, but by 19 to 28 in copper, TiN and AuAl₂, and in an earlier test by 38 in VN."}, "notes": ["The spectrum is that of independent particles, without local fields or spin–orbit coupling. The free electrons' damping isn't calculated, but taken as 0.1 eV. The transitions between bands are smeared by 0.1 eV, and their lifetimes, which would smooth peaks and dips, are left out.", "A reflectance is a flat surface's at normal incidence, and the colour is that of its mirror reflection in daylight. They and ε are means over polarisations. The film is free-standing and has that mean ε, and the sunlight is AM1.5G. The sphere is far smaller than the wavelength, and a value for a range is a mean over photon energy. The dip is the lowest clear local minimum from 390 to 750 nm, and its place is only rough.", "The lowest plasmon is taken as the first energy at which ε₁ rises through zero with an ε₂ under 2, or under 5 if that zero is sharp. The strongest peak of energy loss can lie far higher. Over 8 eV ε₁ often grazes zero, so the plasmon can be many eV wide, and another zero could have counted. Its energy hasn't been tested against measurement.", "The remaining notes are on the crystal's structure and ground state.", "r²SCAN puts the magnetic metals Cr, Fe and Co too low in energy beside many of their compounds, so one that has been made can seem unstable, most of all where that element is among its competing phases."], "structure": {"cell": {"a": 6.695}, "sites": [["Mo", "4a", 0, 0, 0], ["Cr", "16e", 0.6264, 0.6264, 0.6264], ["Ru", "4c", 0.25, 0.25, 0.25]], "relaxed_in": "r²SCAN", "starting_structure": "a calculated one from the Alexandria database"}, "values": {"unscreened_plasma_energy_of_free_electrons_eV": 3.75, "lowest_plasmon_eV": 10.91, "interband_onset_eV": null, "reflectance_percent": {"450 nm": 58, "550 nm": 67, "633 nm": 70, "650 nm": 71}, "permittivity_at_633_nm": {"ε1": -12, "ε2": 45}, "dip_in_reflectance": {"wavelength_nm": 430, "reflectance_percent": 57}, "interband_ε2": {"0.5 eV": 128, "0.75 eV": 77, "1 eV": 50, "1.25 eV": 52, "1.5 eV": 59, "2 eV": 42, "3 eV": 25, "5 eV": 12}, "plasmonic_quality_−ε1/ε2_at_633_nm": 0.26, "colour_CIELAB": {"L*": 85, "a*": 0, "b*": 7, "C*": 7}, "sunlight_absorbed_by_an_opaque_piece_percent": 33, "daylight_through_a_10_nm_film_percent": 11, "absorption_of_a_small_sphere_in_water_um2_per_um3": {"400 to 700 nm": 8.7, "700 to 1350 nm": 2.4}, "mean_interband_ε2_from_800_to_2500_nm": 67}, "ground_state": {"method": "r²SCAN", "program": "dft", "energy_above_hull_meV_per_atom": 297, "magnetic_order": "none"}, "notes_on_the_results": {"notes": ["The mean ε₁ first rises through zero at 0.93 eV, but with an ε₂ of 53 that is too damped to count as a plasmon. The lowest zero that is sharp, or has little loss, is the plasmon at 10.91 eV.", "Up to 8 eV, the mean ε₂ of the transitions between bands has a local peak of 33 at 3.8 eV. It is already over 1 at 0.3 eV, the lowest energy that is looked at, so no onset is given. A clear window, in which it stays under 1 just above the plasmon, is looked for only where the plasmon lies under 5 eV.", "The absorption of a small sphere of it in water has no strong, clear peak between 0.5 and 5 eV, but rises to 27 μm² per μm³ by 5 eV. The sphere's plasmon needs ε₁ near −3.5 and a small ε₂."]}, "run_times": {"this_property": ["r²SCAN single point with independent-particle optics (6 atoms, 9×9×9 k-mesh, 100 bands, k·p interpolation between the k-points): 58 s on 4 vCPUs (Intel Xeon)."]}}